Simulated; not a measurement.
{"formula": "Cr2O3", "space_group": "R-3c", "property": "the optical frequencies, with the atoms that move in each", "method": {"name": "lattice dynamics at Γ, starting from the crystal as relaxed in r²SCAN", "program": "our DFT code", "run_in": "r²SCAN", "as_run": ["Our DFT code calculated the vibrations at Γ from displacements in r²SCAN, for the relaxed crystal, in its magnetic order."], "in_general": "The harmonic frequencies at the zone centre of the primitive cell are calculated in the ground state's own method and magnetic order, for a metal or an insulator. They leave out the longitudinal shift, anharmonicity and the rest of the zone, so they can't show that a crystal is stable. Against 15 or more crystals' measurements, r²SCAN's and HSE06's highest frequency was typically 2 or 3% off, more if soft. Our DFT code gives the force constants, or VASP the forces on displaced atoms, from which our own scripts take them. The scripts impose the crystal's symmetry and the acoustic sum rule, and find the modes."}, "notes": ["Our DFT code calculated the vibrations at Γ from displacements in r²SCAN, for the relaxed crystal, in its magnetic order."], "values": {"lowest_optical_vibration_at_Γ_in_cm⁻¹": 259, "highest_vibration_at_Γ_without_the_longitudinal_shift_in_cm⁻¹": 671}, "structure": {"cell": {"a": 4.944, "c": 13.642}, "sites": [["Cr", "12c", 0, 0, 0.1531], ["O", "18e", 0.3075, 0, 0.25]], "relaxed_in": "r²SCAN", "starting_structure": "a measured one from the Crystallography Open Database"}, "notes_on_the_results": {"notes": ["Optical vibrations at Γ in cm⁻¹, each with the element that has the largest share of its kinetic energy: 259 (96% Cr), 287 (92% Cr), 287 (×2, 89% Cr), 302 (×2, 97% Cr), 348 (×2, 56% O), 391 (×2, 61% Cr), 405 (85% O), 422 (99% Cr), 444 (×2, 95% O), 459 (97% O), 516 (×2, 100% O), 526 (×2, 78% O), 526 (84% O), 533 (92% O), 601 (×2, 94% O), 614 (×2, 92% O), 617 (99% O), 671 (100% O). In a polar crystal these are the transverse frequencies.", "Each element's frequency in cm⁻¹, if one of its atoms moved in every primitive cell, all in step, with the other atoms held, as a root mean square over sites and directions: Cr 327 and O 509. The root mean square of all the frequencies at Γ, with the three acoustic ones as zero, is 445 cm⁻¹."]}, "run_times": {"this_calculation": ["Our DFT code, r²SCAN finite-difference Γ-point phonons with their ground state (10 atoms, 196 k-points, spin-polarised): 5.8 min on 16 vCPUs (Intel Xeon)."]}}